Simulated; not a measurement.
{"material": "amorphous SiO₂/largely crystalline HfO₂ with an oxide layer of 50% Nb and 50% Tl", "family": "dipole layers between amorphous silica and largely crystalline hafnia", "design": {"dopant": "Nb", "codopant": "Tl", "share": 50}, "added_cations_1e14_per_cm2": {"Nb": 3.63, "Tl": 3.63}, "method": "Learned potentials made this structure. NEP89 quenched the two films, and PET-MAD relaxed them, and then, with every mass set to 25 u, melted the middle of the stack at 5000 K, held it at 3200 K for 4.5 ps, cooled it to 1400 K in 9 ps and then to 100 K, and relaxed it. r²SCAN at 500 eV (PAW, Γ point, dipole correction) then relaxed it for up to 12 steps, towards 0.12 eV/Å. Atoms tagged 0 stayed where the potentials put them, and those tagged 2 moved as one body. The undoped stacks' and crystalline oxides' values were calculated beforehand in the DFT code, with the same PAW files. A threshold shift is the vacuum step of a blank, which is the same stack with a layer of HfO₂, less this stack's.", "check_against_measurements": "This method missed its check: for six elements, differences between mean shifts were 0.32 V off, where 0.25 was allowed and predicting no change gives 0.44. That supports a large change's direction, and not its size. The other quantities are unchecked. No measured shift was compared for Nb. No measured shift was compared for Tl.", "limits": "There is no silicon channel, gate metal or fixed charge, and the layer was put at the interface by hand. The potentials have no explicit long-range electrostatics. PET-MAD's energies favour large dipoles more than r²SCAN's do, so it probably exaggerates differences between layers. The slab's free faces can set its gap. The melt's height is fixed by an assumed volume for each oxide, which the added thickness mostly repeats.", "note": "This is one small glass. Its step scatters from glass to glass by 0.6 to 1.2 V, depending on the layer, so only the mean of many is a prediction. A state's shares are as the DFT code divides it among the atoms, and another division would give other shares.", "zero_of_the_shifts": "The blank only adds HfO₂ to HfO₂, which should shift nothing, yet its vacuum step lies 0.26 ± 0.05 V from that of the stack with no layer, for an unknown cause. So the zero of these shifts is unsure by about that much, and those from the blank were mostly more negative than the measured ones.", "threshold_shift_of_all_cells_V": {"mean": -0.577, "standard_error": 0.077, "cells": 125, "mean_from_the_stack_with_no_layer": -0.313}, "r2SCAN": {"vacuum_step_hafnia_less_silica_eV": -0.401, "slab_gap_eV": 3.021, "highest_filled_state_shares": {"O": 0.72, "Si": 0.0, "Hf": 0.04, "Nb": 0.01, "Tl": 0.23}, "lowest_empty_state_shares": {"O": 0.31, "Si": 0.0, "Hf": 0.05, "Nb": 0.61, "Tl": 0.02}, "threshold_shift_V": -1.092, "largest_force_left_eV_per_angstrom": 0.217, "dopants": {"Nb": {"effective_coordination_number": 4.63, "oxygen_bond_angstrom": 1.931, "share_of_its_oxygens_on_Si": 0.1, "share_of_its_oxygens_on_Hf": 0.9}, "Tl": {"effective_coordination_number": 3.69, "oxygen_bond_angstrom": 2.68, "share_of_its_oxygens_on_Si": 0.38, "share_of_its_oxygens_on_Hf": 0.69}}, "Si_O_Si_bridges": 42, "oxygens_on_one_Si": 11, "O_O_bonds": 0}, "HSE06_on_that_structure": {"vacuum_step_hafnia_less_silica_eV": -0.446, "slab_gap_eV": 3.868}, "structure_from_the_learned_potentials": {"cell_angstrom": [10.5, 10.5, 29.0], "elements": "O Si Si O O Si Si O O Si O O Si O O O O O Si O O O O O O O O O Si O O Si O O O Si Si O O O Si O O O Si O O Si O O Si Si Si O Si O O O O Si O O Si Si Si O Si Si O O O O Hf Hf O Hf Hf O O O Hf Hf O O O O O O O O O O Hf O O O Hf Hf Hf O O O O O O Hf O Hf O O O O O O O O O Hf Hf Hf O O O Hf O O O Hf O O Hf Hf Hf O O Hf O O Hf O O Hf O Hf Nb Tl Tl O O O Tl Nb O O O Tl O O Nb O O Nb O O", "tags": "10001011111010010011000010101010111011110000100001011100011010100010011012111211221212221212222112122111222112121122222121111112121121222211112211111111111111111111", "positions_angstrom": [[10.084, 0.024, 9.862], [2.773, 7.508, 5.888], [5.548, 6.995, 6.692], [3.584, 1.217, 7.633], [1.29, 3.942, 10.469], [3.217, 6.475, 8.398], [0.072, 4.975, 10.372], [2.589, 1.963, 9.848], [3.753, 10.16, 9.924], [6.61, 9.016, 15.209], [8.305, 2.518, 9.012], [2.497, 7.604, 7.488], [2.751, 3.324, 10.707], [8.548, 8.969, 5.73], [0.393, 4.509, 6.467], [5.511, 0.144, 11.784], [6.854, 7.806, 7.204], [10.115, 5.268, 8.83], [6.36, 0.954, 10.751], [4.862, 5.482, 14.424], [9.142, 8.653, 8.3], [6.147, 5.694, 5.931], [2.276, 0.732, 5.501], [8.913, 0.657, 7.267], [3.237, 2.935, 12.172], [10.33, 0.14, 5.123], [1.475, 10.462, 11.837], [8.212, 4.478, 7.174], [0.278, 9.667, 11.12], [4.796, 1.503, 5.351], [9.216, 4.196, 10.978], [2.027, 4.667, 6.42], [0.661, 6.253, 11.213], [9.75, 9.033, 12.257], [5.242, 1.93, 9.7], [0.05, 9.358, 8.721], [5.374, 3.656, 9.35], [6.244, 10.461, 15.843], [7.716, 9.393, 13.968], [2.982, 5.545, 12.289], [6.69, 4.342, 6.631], [7.545, 0.778, 5.007], [4.416, 7.71, 5.736], [2.776, 3.269, 6.011], [9.211, 8.692, 13.784], [5.593, 3.934, 7.773], [2.401, 5.958, 5.453], [9.656, 5.201, 7.282], [9.346, 6.672, 6.671], [7.368, 2.109, 11.385], [8.824, 0.057, 5.735], [3.725, 1.062, 9.207], [2.292, 6.681, 11.394], [0.815, 8.562, 9.95], [1.202, 10.078, 5.828], [2.55, 5.073, 7.909], [4.798, 6.534, 8.052], [2.805, 8.107, 12.003], [3.986, 4.151, 9.945], [6.364, 1.635, 5.764], [6.665, 4.215, 10.154], [6.475, 1.238, 7.346], [8.001, 3.291, 10.411], [3.366, 1.736, 6.118], [7.773, 1.135, 8.33], [0.888, 9.844, 7.419], [8.323, 6.722, 15.698], [8.456, 7.984, 6.996], [6.737, 3.186, 5.519], [5.346, 8.154, 14.655], [7.206, 0.221, 9.568], [1.851, 8.677, 5.235], [4.646, 3.43, 19.842], [4.563, 2.26, 23.567], [4.291, 1.444, 17.113], [7.997, 3.585, 19.799], [0.847, 8.697, 19.864], [2.812, 1.111, 23.991], [4.702, 9.791, 18.351], [6.403, 2.273, 19.195], [2.81, 10.177, 22.464], [6.315, 10.176, 22.462], [2.301, 0.213, 16.24], [4.562, 3.512, 21.986], [1.248, 6.839, 19.294], [6.315, 8.803, 23.932], [9.813, 8.802, 23.944], [8.073, 8.764, 21.981], [7.344, 5.429, 15.672], [2.81, 6.364, 23.993], [7.642, 10.484, 18.205], [4.563, 0.788, 22.177], [9.81, 4.922, 22.468], [8.062, 6.04, 22.173], [6.313, 1.111, 23.99], [2.689, 9.739, 20.218], [9.887, 5.973, 18.572], [4.562, 7.51, 23.564], [3.355, 4.199, 13.769], [1.054, 8.764, 21.981], [8.065, 3.514, 21.984], [9.384, 7.777, 19.27], [3.873, 7.12, 19.533], [6.278, 4.589, 20.412], [1.061, 0.791, 22.175], [2.809, 4.923, 22.471], [4.561, 6.038, 22.178], [8.01, 9.206, 19.765], [6.512, 7.794, 19.432], [6.314, 3.552, 23.939], [3.731, 1.727, 19.784], [8.064, 0.791, 22.172], [2.663, 8.434, 14.716], [9.602, 2.391, 19.539], [1.061, 3.513, 21.988], [2.808, 8.803, 23.932], [6.312, 6.362, 23.991], [8.064, 2.258, 23.566], [6.312, 4.924, 22.468], [2.898, 5.867, 18.384], [4.563, 8.763, 21.981], [1.462, 1.897, 18.526], [8.278, 4.794, 18.302], [5.625, 4.508, 16.241], [4.408, 4.233, 17.974], [9.821, 10.009, 20.371], [9.856, 4.803, 20.349], [8.064, 7.51, 23.564], [2.385, 5.509, 14.966], [9.808, 3.55, 23.942], [1.345, 8.915, 16.118], [3.395, 9.976, 11.97], [1.059, 7.511, 23.565], [2.814, 4.518, 20.157], [9.809, 6.358, 23.993], [9.812, 10.172, 22.466], [9.812, 1.107, 23.993], [1.06, 6.039, 22.177], [2.875, 0.491, 18.505], [10.266, 9.176, 14.908], [2.311, 7.255, 16.876], [0.898, 3.342, 19.758], [2.812, 3.553, 23.943], [1.061, 2.257, 23.57], [3.659, 6.942, 15.307], [0.16, 4.191, 15.628], [6.206, 6.79, 12.634], [9.67, 6.553, 16.587], [0.994, 4.632, 18.128], [4.716, 3.063, 14.982], [7.532, 1.662, 14.332], [6.192, 1.097, 17.628], [1.15, 9.549, 18.079], [3.733, 0.402, 13.782], [7.494, 8.05, 16.195], [9.893, 1.247, 17.37], [8.834, 7.106, 14.125], [2.968, 6.69, 9.931], [3.446, 1.434, 15.263], [2.204, 2.698, 14.76], [6.266, 10.064, 20.461], [4.931, 8.638, 19.822], [6.719, 2.596, 16.65], [4.604, 6.317, 16.841]]}, "structure_after_r2SCAN": {"cell_angstrom": [10.5, 10.5, 29.0], "elements": "O Si Si O O Si Si O O Si O O Si O O O O O Si O O O O O O O O O Si O O Si O O O Si Si O O O Si O O O Si O O Si O O Si Si Si O Si O O O O Si O O Si Si Si O Si Si O O O O Hf Hf O Hf Hf O O O Hf Hf O O O O O O O O O O Hf O O O Hf Hf Hf O O O O O O Hf O Hf O O O O O O O O O Hf Hf Hf O O O Hf O O O Hf O O Hf Hf Hf O O Hf O O Hf O O Hf O Hf Nb Tl Tl O O O Tl Nb O O O Tl O O Nb O O Nb O O", "tags": "10001011111010010011000010101010111011110000100001011100011010100010011012111211221212221212222112122111222112121122222121111112121121222211112211111111111111111111", "positions_angstrom": [[10.192, 0.146, 9.744], [2.773, 7.508, 5.888], [5.548, 6.995, 6.692], [3.584, 1.217, 7.633], [1.168, 3.896, 10.488], [3.217, 6.475, 8.398], [-0.006, 4.957, 10.378], [2.591, 2.179, 9.785], [3.6, 10.256, 10.043], [6.322, 9.55, 14.787], [8.291, 2.518, 9.012], [2.497, 7.604, 7.488], [2.743, 3.537, 10.728], [8.548, 8.969, 5.73], [0.393, 4.509, 6.467], [5.503, 0.037, 11.723], [6.854, 7.806, 7.204], [10.115, 5.268, 8.83], [6.311, 0.926, 10.723], [4.688, 5.888, 14.035], [9.142, 8.653, 8.3], [6.147, 5.694, 5.931], [2.276, 0.732, 5.501], [8.913, 0.657, 7.267], [3.348, 2.993, 12.12], [10.33, 0.14, 5.123], [1.538, 10.436, 11.87], [8.212, 4.478, 7.174], [0.308, 9.831, 11.055], [4.796, 1.503, 5.351], [9.135, 4.206, 10.992], [2.027, 4.667, 6.42], [0.541, 6.289, 11.167], [9.601, 9.382, 12.066], [5.214, 1.941, 9.713], [0.05, 9.358, 8.721], [5.348, 3.654, 9.344], [5.887, 10.952, 15.492], [7.572, 9.965, 13.72], [2.812, 5.307, 11.786], [6.69, 4.342, 6.631], [7.545, 0.778, 5.007], [4.416, 7.71, 5.736], [2.776, 3.269, 6.011], [9.013, 9.173, 13.566], [5.593, 3.934, 7.773], [2.401, 5.958, 5.453], [9.656, 5.201, 7.282], [9.346, 6.672, 6.671], [7.32, 2.082, 11.366], [8.824, 0.057, 5.735], [3.618, 1.119, 9.249], [2.165, 6.702, 11.282], [0.776, 8.603, 9.987], [1.202, 10.078, 5.828], [2.55, 5.073, 7.909], [4.798, 6.534, 8.052], [2.821, 7.901, 12.162], [3.994, 4.27, 9.866], [6.364, 1.635, 5.764], [6.638, 4.212, 10.148], [6.475, 1.238, 7.346], [7.95, 3.276, 10.41], [3.366, 1.736, 6.118], [7.773, 1.135, 8.33], [0.888, 9.844, 7.419], [8.039, 7.231, 15.377], [8.456, 7.984, 6.996], [6.737, 3.186, 5.519], [5.126, 8.696, 14.031], [7.2, 0.214, 9.553], [1.851, 8.677, 5.235], [4.419, 3.957, 19.492], [4.335, 2.78, 23.198], [4.177, 2.003, 16.95], [7.782, 4.12, 19.444], [0.609, 9.19, 19.511], [2.584, 1.631, 23.622], [4.445, 10.222, 18.019], [6.191, 2.763, 18.909], [2.582, 10.697, 22.094], [6.088, 10.696, 22.092], [2.288, 0.643, 16.021], [4.335, 4.032, 21.616], [1.041, 7.355, 18.859], [6.087, 9.323, 23.562], [9.585, 9.322, 23.574], [7.846, 9.284, 21.611], [7.15, 5.886, 15.292], [2.583, 6.884, 23.623], [7.496, 10.938, 17.823], [4.335, 1.308, 21.807], [9.582, 5.442, 22.098], [7.834, 6.56, 21.803], [6.086, 1.631, 23.621], [2.454, 10.233, 19.887], [9.658, 6.475, 18.209], [4.334, 8.03, 23.194], [3.273, 4.434, 13.554], [0.827, 9.284, 21.611], [7.837, 4.035, 21.614], [9.174, 8.25, 18.973], [3.653, 7.605, 19.096], [6.049, 5.11, 20.04], [0.834, 1.311, 21.805], [2.581, 5.443, 22.101], [4.333, 6.558, 21.808], [7.798, 9.684, 19.435], [6.307, 8.264, 19.125], [6.086, 4.072, 23.569], [3.478, 2.262, 19.511], [7.837, 1.311, 21.802], [2.556, 9.058, 14.339], [9.376, 2.92, 19.136], [0.834, 4.033, 21.618], [2.58, 9.323, 23.562], [6.085, 6.882, 23.621], [7.837, 2.778, 23.196], [6.085, 5.444, 22.098], [2.656, 6.366, 17.972], [4.336, 9.283, 21.611], [1.248, 2.378, 18.192], [8.012, 5.335, 17.943], [5.465, 5.015, 15.927], [4.234, 4.79, 17.614], [9.598, 10.52, 19.998], [9.634, 5.317, 19.974], [7.836, 8.03, 23.194], [2.17, 5.993, 14.349], [9.58, 4.07, 23.572], [1.208, 9.422, 15.805], [3.439, 9.896, 12.169], [0.831, 8.031, 23.195], [2.584, 5.038, 19.758], [9.582, 6.878, 23.623], [9.585, 10.692, 22.096], [9.584, 1.627, 23.623], [0.832, 6.559, 21.807], [2.687, 0.994, 18.237], [10.081, 9.643, 14.678], [2.036, 7.665, 16.36], [0.684, 3.846, 19.39], [2.584, 4.073, 23.574], [0.834, 2.777, 23.2], [3.416, 7.386, 14.769], [0.008, 4.753, 15.218], [6.203, 7.053, 12.244], [9.377, 7.096, 16.27], [0.761, 5.118, 17.732], [4.707, 3.472, 14.75], [7.645, 2.197, 14.163], [6.077, 1.603, 17.353], [0.918, 10.038, 17.729], [3.723, 0.783, 13.609], [7.099, 8.507, 15.803], [9.734, 1.764, 17.013], [8.578, 7.603, 13.833], [2.887, 6.884, 9.866], [3.478, 1.816, 15.084], [2.173, 3.08, 14.655], [6.053, 10.574, 20.072], [4.715, 9.102, 19.482], [6.671, 3.058, 16.39], [4.346, 6.834, 16.328]]}, "run_times": ["melt and quench of 2 cells with the learned potential PET-MAD, 64 runs (164 atoms): 2,164 to 11,485 s each on 4 vCPUs (AMD EPYC, Intel Xeon).", "r²SCAN relaxation, 126 runs (164 atoms): 118 to 1,470 s each on 16 vCPUs (AMD EPYC, Intel Xeon).", "HSE06 single point, 4 runs (164 atoms): 446 to 1,003 s each on 16 vCPUs (AMD EPYC, Intel Xeon)."]}